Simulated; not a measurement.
{"formula": "RbKTlCl3", "space_group": "P2_1/m", "property": "spin–orbit splittings at the band edges", "method": {"name": "r²SCAN with spin–orbit coupling", "program": "dft", "known_error": "In our tests on 11 semiconductors with no atom heavier than tellurium, r²SCAN's split-off energies were typically 5% under the measured ones (in Carrier and Wei, arXiv:cond-mat/0403409), while its gaps are usually too narrow, and its spin splittings have had only one test against measurement (Sakano et al., arXiv:1205.3005)."}, "notes": ["The bands, and so the gap, were made self-consistent with spin–orbit coupling, with no atom moved.", "The crystal has an inversion, which with time reversal keeps every level twofold, so no band's spins are split.", "Coordinates of k are in the reciprocal axes of the conventional cell.", "The remaining notes are on the crystal's structure and ground state.", "Without spin–orbit coupling, the gap in r²SCAN+rVV10 of a halide of Tl or Pb is typically about 10% too narrow.", "With spin–orbit coupling a gap in r²SCAN+rVV10 is usually too narrow, so it needn't be nearer the real one than the gap without."], "structure": {"cell": {"a": 7.895, "b": 4.274, "c": 11.753, "beta": 103.27}, "sites": [["Rb", "2e", 0.1553, 0.25, 0.2004], ["K", "2e", 0.7327, 0.25, 0.4488], ["Tl", "2e", 0.3661, 0.25, 0.8661], ["Cl", "2e", 0.0555, 0.25, 0.6626], ["Cl", "2e", 0.5499, 0.25, 0.6553], ["Cl", "2e", 0.7859, 0.25, 0.0036]], "relaxed_in": "r²SCAN+rVV10", "starting_structure": "a calculated one from the Alexandria database"}, "values": {"r²SCAN_gap_without_the_coupling_eV": 3.45, "r²SCAN_gap_with_the_coupling_eV": 3.3, "valence_top_at": "zone-boundary point k = (0.5, 0, −0.5)", "conduction_bottom_at": "near k = (0.5, 0.46, −0.5)", "valence_spin_splitting_meV": 0, "valence_spin_splitting_coefficient_α_eV_Å": 0, "conduction_spin_splitting_meV": 0, "conduction_spin_splitting_coefficient_α_eV_Å": 0}, "ground_state": {"method": "r²SCAN+rVV10", "program": "dft", "energy_above_hull_meV_per_atom": 43, "magnetic_order": "none"}, "notes_on_the_results": {"notes": ["Without the coupling, neither edge is a threefold level that lies clear of the other bands, so no split-off energy is given."]}, "run_times": {"this_property": ["r²SCAN single point, 2 runs (12 atoms): 15 s (24 k-points) and 40 s (100 k-points) on 4 vCPUs (Intel Xeon).", "r²SCAN single point with band energies, 3 runs (12 atoms, 24 k-points): from 5 s (bands at 49 k-points) to 20 s (bands at 70 k-points) on 16 vCPUs, summing to 37 s.", "r²SCAN+SOC single point with band energies (12 atoms, 24 k-points, with a search for the band edges over many further k-points): 15 s on 16 vCPUs (Intel Xeon).", "Together these used 18 vCPU-minutes."]}}